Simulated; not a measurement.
{"formula": "Sr2CaMoO6", "space_group": "Pmmn", "property": "electric field gradients and quadrupole couplings", "method": {"name": "r²SCAN", "program": "dft", "known_error": "In our tests on 74 crystals, 83 quadrupole couplings of various elements lay typically 10% from the measured ones, and within 25% four times in five, though small ones can be far off."}, "notes": ["The gradients are for atoms at rest. Vzz is the tensor's principal value of largest size. A coupling is the size of eQVzz/h, for the isotope's tabulated quadrupole moment Q (Stone, IAEA, INDC(NDS)-0833, 2021). A site's number counts its element's sites in the structure's order.", "The remaining notes are on the crystal's structure and ground state.", "A real form can lie above another if it is made at high pressure or temperature. DFT can also misrank two forms, as r²SCAN puts rutile above anatase, and hcp Co above bcc.", "The gap in r²SCAN is typically 20 to 30% too narrow, by our tests."], "caution": "Some of these results are doubtful; see the notes after them.", "structure": {"origin_choice": 2, "cell": {"a": 5.759, "b": 8.22, "c": 6.008}, "sites": [["Sr", "4e", 0.25, 0.0132, 0.2032], ["Ca", "2a", 0.25, 0.25, 0.7278], ["Mo", "2b", 0.25, 0.75, 0.7586], ["O", "4e", 0.25, 0.5188, 0.7787], ["O", "4f", 0.5058, 0.25, 0.4444], ["O", "4f", 0.5202, 0.25, 0.9977]], "relaxed_in": "r²SCAN", "starting_structure": "a calculated one from the Materials Project"}, "values": {"sites": {"Sr": {"Vzz_1e21_V_per_m2": -3.32, "asymmetry": 0.9, "isotope": "87Sr", "quadrupole_coupling_size_MHz": 24.5, "highest_NQR_line_MHz": 3.79}, "Ca": {"Vzz_1e21_V_per_m2": 1.27, "asymmetry": 0.91, "isotope": "43Ca", "quadrupole_coupling_size_MHz": 1.25, "highest_NQR_line_MHz": 0.245}, "Mo": {"Vzz_1e21_V_per_m2": 2.53, "asymmetry": 0.2, "isotope": "95Mo", "quadrupole_coupling_size_MHz": 1.35, "highest_NQR_line_MHz": 0.401}, "O1": {"Vzz_1e21_V_per_m2": -1.2, "asymmetry": 0.15, "Vzz_axis": "at 31° to its shortest bond (to Mo)", "isotope": "17O", "quadrupole_coupling_size_MHz": 0.741, "highest_NQR_line_MHz": 0.221}, "O2": {"Vzz_1e21_V_per_m2": -1.96, "asymmetry": 0.29, "Vzz_axis": "at 19° to its shortest bond (to Mo)", "isotope": "17O", "quadrupole_coupling_size_MHz": 1.21, "highest_NQR_line_MHz": 0.358}, "O3": {"Vzz_1e21_V_per_m2": -0.48, "asymmetry": 0.67, "Vzz_axis": "at 69° to its shortest bond (to Mo)", "isotope": "17O", "quadrupole_coupling_size_MHz": 0.296, "highest_NQR_line_MHz": 0.083}}}, "ground_state": {"method": "r²SCAN", "program": "dft", "energy_above_hull_meV_per_atom": 63, "magnetic_order": "none"}, "notes_on_the_results": {"notes": ["By Löwdin's projections, O1's p orbital along the axis of Vzz holds 1.65 electrons, and the two across it 1.64 each on average; O2's p orbital along the axis of Vzz holds 1.65 electrons, and the two across it 1.63 each on average; O3's p orbital along the axis of Vzz holds 1.68 electrons, and the two across it 1.65 each on average. These counts move charge from anions to cations, so they compare only between sites with like neighbours, and to about 0.03 electron. In our tests an imbalance of under 0.2 electron followed the gradient poorly.", "Where the asymmetry is near 1, Vzz's sign and axis say little.", "The remaining notes are on the crystal's structure and ground state.", "The crystal's relaxation began in space group Pmm2 with 20 atoms in the primitive cell, and ended within 0.03 Å of the higher symmetry of space group Pmmn.", "The crystal lies 63 meV per atom above another structure of this formula, a measured one (COD 1536764) in space group P2_1/c."]}, "run_times": {"this_property": ["r²SCAN single point with electric field gradients (20 atoms, 144 k-points): 15 s on 4 vCPUs (AMD EPYC).", "r²SCAN single point (20 atoms, 144 k-points): 36 s on 4 vCPUs (AMD EPYC).", "Together these used 3.4 vCPU-minutes."]}}